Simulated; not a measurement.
{"formula": "CoPO4", "space_group": "Cmcm", "property": "refractive index and optical absorption", "method": {"name": "r²SCAN+U by independent particles, moved to HSE06's gap, without excitons, local fields, phonons or spin–orbit coupling", "program": "dft", "known_error": "We have no test on magnets, and in our tests on 54 other crystals with direct gaps over 1.2 eV, it missed the refractive index measured below the gap by 3% on average."}, "notes": ["In a magnet one shift for all transitions is crude, and those within an ion's own shell, which colour many such crystals, are missing.", "The onsets share the error of HSE06's gap. In our tests on 44 magnetic insulators of 3d metals, HSE06 missed the measured gap, mostly an edge of absorption, by 0.7 eV on average, and was usually too wide.", "The remaining notes are on the crystal's structure and ground state.", "In our tests on oxides, the gap in r²SCAN with a U missed measured ones by 0.5 eV on average, and was about as often too wide as too narrow.", "r²SCAN+U can choose the wrong magnetic order, or give one to a crystal that really has none."], "values": {"refractive_index_at_long_wavelengths": 2.08, "electronic_permittivity": 4.31, "refractive_index_at_589_nm": 2.28, "refractive_index_at_589_nm_by_polarisation": {"along a": 2.03, "along b": 2.64, "along c": 2.1}, "birefringence_at_long_wavelengths": 0.404, "birefringence_at_589_nm": 0.614, "abbe_number": null, "onset_of_direct_absorption_at_1_per_μm_eV": 2.78, "onset_above_band_gap_eV": 0.05, "onset_of_direct_absorption_at_10_per_μm_eV": 2.91, "direct_absorption_at_589_nm_per_μm": 0, "efficiency_of_an_ideal_solar_cell_0.5_μm_thick_by_direct_absorption_percent": 7.3}, "structure": {"cell": {"a": 5.252, "b": 7.695, "c": 6.306}, "sites": [["Co", "4a", 0, 0, 0], ["P", "4c", 0, 0.3499, 0.25], ["O", "8f", 0, 0.2383, 0.0495], ["O", "8g", 0.2427, 0.4643, 0.25]], "relaxed_in": "r²SCAN+U (U = 2.3 eV on Co)", "starting_structure": "a calculated one from the Open Quantum Materials Database"}, "ground_state": {"method": "r²SCAN+U", "program": "dft", "energy_above_hull_meV_per_atom": 15, "magnetic_order": "antiferromagnetic", "kind_of_order_is_decided_in_this_method": false}, "notes_on_the_results": {"notes": ["Every transition is moved up by 1.21 eV, which makes the least direct gap 2.75 eV, as in HSE06. That is also its band gap, to within 0.02 eV.", "The transition across r²SCAN+U's least direct gap is forbidden or nearly so: its Kane energy 2|p|²/m is under 0.01 eV. The first transition at that point whose mean Kane energy is 1 eV or more lies 2.87 eV higher.", "Some polarisation reaches 1 per μm at 2.77 eV, and at 2.98 eV all of them do, a spread of 0.20 eV. By axis, it is first reached at 2.98 eV along a, 2.77 eV along b and 2.79 eV along c.", "Up to 10 eV, the mean ε₂, smoothed by 0.1 eV, has peaks of 6.6 at 3.1 eV and 3.3 at 4.4 eV.", "The mean index rises by 0.2685 from 656 to 486 nm, for an Abbe number of 4.8, which doesn't count, since the crystal absorbs at or near those wavelengths.", "Sunlight (AM1.5G) offers 3.6 mA/cm² above the band gap of 2.74 eV, of which a film 500 nm thick on a mirror, with no reflection at its front, absorbs 3.3. With only the radiative loss of a perfect absorber with that gap, a film's efficiency would be 7.3%."]}, "run_times": {"this_property": ["HSE06 single point with band energies (24 atoms, 36 k-points, bands at 8 k-points, spin-polarised): 46 s on 16 vCPUs (AMD EPYC).", "r²SCAN+U single point with independent-particle optics (24 atoms, 144 k-points, 72-point k-mesh for the optics, 173 bands, k·p interpolation between the k-points, spin-polarised): 53 s on 16 vCPUs (AMD EPYC).", "r²SCAN+U single point with independent-particle optics (24 atoms, 144 k-points, 1 k-point for the optics, 53 empty bands, spin-polarised): 26 s on 16 vCPUs (AMD EPYC).", "Together these used 33 vCPU-minutes."]}}